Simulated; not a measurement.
{"formula": "CrFe3Al2", "space_group": "Cmmm", "property": "magnetic moments under pressure", "method": {"name": "r²SCAN, from cells of slightly less and more volume with the shape and atoms relaxed, at 0 K", "program": "dft", "known_error": "In our tests of r²SCAN on three strongly magnetic metals, the net moment's fall with pressure was within 12% of the measured one in two of them, but three times too small in YFe₂, and in 29 crystals whose d ln m/d ln V was 1 or more, another meta-GGA found no magnetic order in half, and typically differed by a factor of two in the rest."}, "notes": ["The remaining notes are on the crystal's structure and ground state.", "r²SCAN puts the magnetic metals Cr, Fe and Co too low in energy beside many of their compounds, so one that has been made can seem unstable, most of all where that element is among its competing phases.", "r²SCAN can give a metal moments that are too large, or that the real one lacks, and can choose the wrong order."], "caution": "The crystal's structure or ground state is in some doubt; see the notes after the results.", "structure": {"cell": {"a": 4.127, "b": 12.406, "c": 5.673}, "sites": [["Cr", "4i", 0, 0.1611, 0], ["Fe", "4k", 0, 0, 0.2435], ["Fe", "8n", 0, 0.3288, 0.2361], ["Al", "2b", 0.5, 0, 0], ["Al", "2c", 0.5, 0, 0.5], ["Al", "4j", 0, 0.1653, 0.5]], "relaxed_in": "r²SCAN", "starting_structure": "a calculated one from the Alexandria database"}, "values": {"log_moment_slope_with_log_volume": 1.74, "hydrostatic_bulk_modulus_GPa": 137}, "ground_state": {"method": "r²SCAN", "program": "dft", "energy_above_hull_meV_per_atom": 165, "magnetic_order": "antiferromagnetic"}, "notes_on_the_results": {"notes": ["With 2% less and more volume (steps of 0.02 in ln V), and the shape and atoms relaxed, in the same magnetic order, the pressure changes by +2.84 and −2.63 GPa, which is a bulk modulus of 137 GPa. Each 1% of volume changes a by 0.39%, b by 0.39% and c by 0.22%.", "The integral of the spin density's size, which is 1.35 μB per atom, changes by −3.57% when squeezed and by +3.40% when stretched, so d ln m/d ln V is 1.74.", "The remaining notes are on the crystal's structure and ground state.", "In its magnetic order, a distortion strains the crystal by up to 1.5% and shifts atoms by up to 0.02 Å, which is averaged out in the structure that is given."]}, "run_times": {"this_property": ["r²SCAN relaxation in a fixed cell, 9 runs (24 atoms, 288 k-points, spin-polarised): from 41 s (2 steps) to 77 s (4 steps) on 16 vCPUs (AMD EPYC), summing to 9.3 min."]}}